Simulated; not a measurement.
{"formula": "BaDyFe2O5", "space_group": "Pmma", "property": "orbital make-up of the electronic states", "method": {"name": "r²SCAN+U (U = 2.5 eV on Fe), with Löwdin's projections of the states", "program": "our DFT code", "known_error": "In our tests on eleven compounds of Cr to Ni, VASP's U, which acts on other orbitals than our DFT code's, gave the d states 1 to 9 points more of the valence edge, in one made the lowest empty state another band's, and moved the d states' centre up by up to 0.4 eV and the anion's p down by up to 0.6 in the five where those were compared, while another choice of orbitals often changes a share by 10 to 60% of itself."}, "notes": ["Our DFT code projects the states on free atoms' orbitals, made orthogonal by Löwdin's method, and our own script averages over energy, so counts and shares are approximate.", "A shell's centre is the mean energy of the middle 80% of its filled states, over all its element's atoms, and its marks are the means around their 10% and 90% points. Its count includes its share of the bonds, so a formally empty shell has one too.", "What a shell has below the lowest energy that is counted, as in the 2s bands of N, O and F, is left out, so its count can be short.", "Energies are from the valence-band top, and states are counted down to −12 eV, or −17 for Ba 5p. A shell may have gaps between its marks, so its centre is a mean and needn't be a level. Weight in a distant band can pull a mark far out, and the centre too.", "The U lowers the filled states of the shell that it acts on and raises the empty ones, so these figures depend on its size.", "The shares of the highest filled and the lowest empty state are means over any states that are degenerate with them. Those within 0.3 eV can differ, since a flatter band nearby can outweigh that state.", "The rest of the states lies in shells that aren't named, such as most elements' outer s, or in no orbital, as between the atoms. Most metals' empty p shells aren't projected on, so their neighbours' counts and shares take in part of that weight.", "The empty d shell of Ba is projected on for the shares, and not for the counts.", "The d shells of Ba and Dy are wide enough to take in part of the neighbours' states, so their weight in the filled states can be too high.", "These states are calculated without spin–orbit coupling, which would split Ba 5p.", "The remaining notes are on the crystal's structure and ground state.", "Dy is calculated as trivalent, with its 4f electrons held in the core, so their moment and levels are left out. Its PAW file is pslibrary's, regenerated with an added f projector that was set by agreement with VASP.", "In our tests on oxides, the gap in r²SCAN with a U missed measured ones by 0.5 eV on average, and was about as often too wide as too narrow.", "r²SCAN+U can choose the wrong magnetic order, or give one to a crystal that really has none."], "caution": "The crystal's structure or ground state is in some doubt; see the notes after the results.", "values": {"filled_shells": {"Ba 5p": {"electrons_per_atom": 5.9, "centre_eV": -12.65, "lower_mark_eV": -12.9, "upper_mark_eV": -11.7}, "Dy 5d": {"electrons_per_atom": 1.2, "centre_eV": -4.36, "lower_mark_eV": -6.4, "upper_mark_eV": -2.5}, "Fe 3d": {"electrons_per_atom": 6.0, "centre_eV": -4.84, "lower_mark_eV": -7.4, "upper_mark_eV": -1.1}, "O 2p": {"electrons_per_atom": 5.1, "centre_eV": -3.7, "lower_mark_eV": -6.1, "upper_mark_eV": -2.0}}, "shares_within_0.3_eV_of_the_valence_band_top_percent": {"Fe 3d": 79, "O 2p": 18, "Ba 5d": 1, "Dy 5d": 1, "the rest": 2}, "shares_within_0.3_eV_of_the_conduction_band_bottom_percent": {"Fe 3d": 62, "O 2p": 14, "Dy 5d": 14, "Ba 5d": 1, "the rest": 9}, "shares_of_the_highest_filled_state_percent": {"Fe 3d": 75, "O 2p": 23, "the rest": 2}, "shares_of_the_lowest_empty_state_percent": {"Fe 3d": 61, "Dy 5d": 18, "O 2p": 12, "the rest": 9}}, "structure": {"cell": {"a": 8.059, "b": 3.843, "c": 7.56}, "sites": [["Ba", "2a", 0, 0, 0], ["Dy", "2c", 0, 0, 0.5], ["Fe", "2f", 0.25, 0.5, 0.2554], ["Fe", "2f", 0.25, 0.5, 0.7306], ["O", "2e", 0.25, 0, 0.315], ["O", "2e", 0.25, 0, 0.6771], ["O", "2f", 0.25, 0.5, 0.0051], ["O", "4j", 0.0126, 0.5, 0.313]], "relaxed_in": "r²SCAN+U (U = 2.5 eV on Fe)", "starting_structure": "a measured one from the Crystallography Open Database"}, "ground_state": {"method": "r²SCAN+U", "program": "our DFT code", "energy_above_hull_meV_per_atom": 16, "magnetic_order_without_4f_moments": "antiferromagnetic"}, "notes_on_the_results": {"notes": ["The highest energy at which Ba 5p holds most of the states is −12.21 eV, and the next band begins 4.55 eV above that.", "The remaining notes are on the crystal's structure and ground state.", "The lowest calculated mixture of competing phases rests on the fitted energy of Fe, with which that metal's compounds are usually off by 0.1 eV for each of its atoms, and seldom by over 0.3. Alloys and other metal-rich compounds of Fe are left out in r²SCAN+U, and one of them might lower the mixture.", "The electrons with a U may settle in several states, and this is the lowest that a search found in this cell."]}, "run_times": {"this_property": ["Our DFT code, r²SCAN+U single point with density of states, 2 runs (36 atoms, 48 k-points, 448-point k-mesh for the density of states, spin-polarised): 2.2 to 2.5 min each on 16 vCPUs (AMD EPYC).", "Of these, the runs added for the analysis of the shells (methods run: r²SCAN+U) used 35 vCPU-minutes.", "Of these, the runs added for the analysis of the band edges (methods run: r²SCAN+U) used 39 vCPU-minutes.", "A calculation may also rest on runs that weren't added for it."]}}